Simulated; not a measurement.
{"formula": "Zr6O", "space_group": "Pnma", "property": "orbital make-up of the electronic states", "method": {"name": "r²SCAN, with Löwdin's projections of the states", "program": "our DFT code", "known_error": "In our tests on 61 crystals, our DFT code and VASP agreed within 0.05 eV on a centre and 1 point on a share nine times in ten, but another choice of orbitals often changes a share by 10 to 60% of itself, and typically moves a centre by 0.1 eV, or by 0.3 for an early metal's d and 0.7 for a metal's p."}, "notes": ["Our DFT code projects the states on free atoms' orbitals, made orthogonal by Löwdin's method, and our own script averages over energy, so counts and shares are approximate.", "A shell's centre is the mean energy of the middle 80% of its filled states, over all its element's atoms, and its marks are the means around their 10% and 90% points. Its count includes its share of the bonds, so a formally empty shell has one too.", "What a shell has below the lowest energy that is counted, as in the 2s bands of N, O and F, is left out, so its count can be short.", "Energies are from the Fermi level, and states are counted down to −12 eV. A shell may have gaps between its marks, so its centre is a mean and needn't be a level. Weight in a distant band can pull a mark far out, and the centre too.", "Densities of states are of both spins, and are converged to about 5%, except beside narrow peaks and in dips. Those at the Fermi level are averaged over about 0.1 eV, so beside a steep edge they take in its tail.", "The rest of the states lies in shells that aren't named, such as most elements' outer s, or in no orbital, as between the atoms. Most metals' empty p shells aren't projected on, so their neighbours' counts and shares take in part of that weight."], "caution": "The crystal's structure or ground state is in some doubt; see the notes after the results.", "structure": {"cell": {"a": 10.424, "b": 9.696, "c": 5.68}, "sites": [["Zr", "4c", 0.0031, 0.25, 0.2388], ["Zr", "4c", 0.2576, 0.25, 0.9196], ["Zr", "8d", 0.0052, 0.0846, 0.7443], ["Zr", "8d", 0.2485, 0.5844, 0.93], ["O", "4c", 0.3745, 0.25, 0.5889]], "relaxed_in": "r²SCAN", "starting_structure": "a calculated one from the Alexandria database"}, "values": {"filled_shells": {"Zr 4d": {"electrons_per_atom": 3.0, "centre_eV": -1.46, "lower_mark_eV": -3.7, "upper_mark_eV": -0.3}, "O 2p": {"electrons_per_atom": 4.8, "centre_eV": -7.08, "lower_mark_eV": -7.2, "upper_mark_eV": -5.7}}, "states_at_the_fermi_level_per_eV_per_atom": 0.79, "mean_states_per_eV_per_atom_in_ranges_from_the_fermi_level": {"−1.5 to 0 eV": 1.0, "−0.3 to 0 eV": 0.84, "0 to 0.3 eV": 0.97, "0 to 1.5 eV": 1.06}, "shares_at_the_fermi_level_percent": {"Zr 4d": 88, "O 2p": 1, "the rest": 11}, "states_at_the_fermi_level_per_eV_per_atom_of_its_element": {"Zr 4d": 0.82, "O 2p": 0.031}}, "ground_state": {"method": "r²SCAN", "program": "our DFT code", "energy_above_hull_meV_per_atom": 47, "magnetic_order": "none"}, "notes_on_the_results": {"notes": ["Within 1.5 eV of the Fermi level the density of states, per eV and atom and averaged over about 0.1 eV, is highest (1.27) at −1.40 eV. Within 1.5 eV of the Fermi level it is lowest (0.78) at −0.05 eV.", "The remaining notes are on the crystal's structure and ground state.", "The crystal lies 47 meV per atom above another structure of this formula, one built by analogy with a form of Ti₆O, in space group P-31c."]}, "run_times": {"this_property": ["Our DFT code, r²SCAN single point with density of states (28 atoms, 96 k-points, 588-point k-mesh for the density of states): 2.1 min on 16 vCPUs (AMD EPYC)."]}}